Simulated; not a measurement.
{"formula": "PdAu2Zn6", "space_group": "C2/m", "property": "Bader charges", "method": {"name": "r²SCAN, with Bader's analysis of the density", "program": "our DFT code", "known_error": "In our tests on over 100 crystals, our DFT code's and VASP's mean charges of an element differed by 0.01 e in the median, and by about 0.3 e at most, in perchlorates, where our DFT code's match a calculation with all the electrons."}, "notes": ["Sites are numbered by element in the order of the structure's list, and are given only where an element's atoms differ by 0.05 e or more.", "A Bader charge is not an oxidation state: in a salt it's usually smaller, and in an alloy it also counts how the atoms share the space.", "Our own script averages the atoms' charges, and gives any maximum of the density on a bond between two like atoms of a non-metal or metalloid to those atoms.", "Electrons between the atoms, as in an electride, count as an atom's unless the density has a maximum there.", "The values leave out spin–orbit coupling."], "structure": {"cell": {"a": 8.978, "b": 3.74, "c": 8.435, "beta": 110.86}, "sites": [["Pd", "2a", 0, 0, 0], ["Au", "4i", 0.3282, 0, 0.4232], ["Zn", "4i", -0.0024, 0, 0.6695], ["Zn", "4i", 0.3329, 0, 0.1037], ["Zn", "4i", 0.3404, 0, 0.7876]], "relaxed_in": "r²SCAN", "starting_structure": "a calculated one from the Alexandria database"}, "values": {"mean_charges_e": {"Pd": -0.67, "Au": -0.68, "Zn": 0.34}, "charges_of_unlike_sites_e": {"Zn1": 0.41, "Zn2": 0.22, "Zn3": 0.38}, "mean_basin_volumes_Å3": {"Pd": 17.9, "Au": 19.8, "Zn": 12.5}}, "ground_state": {"method": "r²SCAN", "program": "our DFT code", "energy_above_hull_meV_per_atom": 8, "magnetic_order": "none"}, "run_times": {"this_property": ["Our DFT code, r²SCAN single point with Bader charges (9 atoms, 675 k-points): 16 s on 16 vCPUs (AMD EPYC)."]}}